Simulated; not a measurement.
{"formula": "VNi9Sb2", "space_group": "P4/mmm", "property": "altermagnetism and spin splitting", "method": {"name": "r²SCAN", "program": "dft", "known_error": "Its classing of a given order agreed with a second analysis for all 137 antiferromagnets in our tests, so it is as sure as the calculated order and structure."}, "notes": ["The values leave out spin–orbit coupling."], "caution": "The crystal's structure or ground state is in some doubt; see the notes after the results.", "structure": {"cell": {"a": 3.641, "c": 10.899}, "sites": [["V", "1a", 0, 0, 0], ["Ni", "1c", 0.5, 0.5, 0], ["Ni", "2e", 0, 0.5, 0.5], ["Ni", "2h", 0.5, 0.5, 0.3264], ["Ni", "4i", 0, 0.5, 0.1516], ["Sb", "2g", 0, 0, 0.3282]], "relaxed_in": "r²SCAN", "starting_structure": "a calculated one from the Alexandria database"}, "values": {"is_altermagnet": false, "largest_spin_moment_within_a_sphere_μB": 0.34}, "ground_state": {"method": "r²SCAN", "program": "dft", "energy_above_hull_meV_per_atom": 41, "magnetic_order": "antiferromagnetic", "kind_of_order_is_decided_in_this_method": false}, "notes_on_the_results": {"notes": ["In the calculated order, spins are parallel out to 6.83 Å, and opposed in all of the Ni3–Ni3 pairs at 7.12 Å and in none of the Ni2–Ni2 pairs at 7.28 Å. An element's sites are numbered as they come in the structure. The real crystal's pattern can be another.", "It isn't an altermagnet, since a translation takes one spin's atoms to the other's, which makes the two spins' bands the same at every k-point. None of the orders that were searched is one.", "The remaining notes are on the crystal's structure and ground state.", "The magnetic order is undecided, since the lowest states are too close to rank with confidence. DFT often gives a metal weak moments that the real one lacks, so this one's may not be real."]}}